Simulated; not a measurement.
{"formula": "Gd(NO3)3", "space_group": "P2_1/c", "property": "relaxed structure and formation energy", "method": {"name": "r²SCAN+rVV10", "program": "dft", "known_error": "On layered crystals in our tests, it missed measured formation enthalpies by 0.08 eV per atom and volumes by 1.9% on average. Its competing phases and elements may have used any of our builds. Put on one zero, their energies agreed within 0.13 meV per atom in nine of ten, but about one magnetic run in fifty ended in another state."}, "notes": ["The hull is built from a list of measured and predicted phases of these elements, in the same method. Most of those were relaxed by a learned potential and then loosely by DFT, which in a few left the potential's cell as it was.", "A label such as N1 counts that element's sites, in the structure's order.", "The formation energy is relative to ferromagnetic hcp Gd, N₂ molecules and O₂ molecules.", "Our list of phases has no other structure of this formula, so none was compared.", "The gap in r²SCAN+rVV10 is typically 20 to 30% too narrow, by our tests.", "r²SCAN+rVV10 can choose the wrong magnetic order, or give one to a crystal that really has none."], "caution": "Some of these results are doubtful; see the notes after them.", "structure": {"cell": {"a": 10.909, "b": 6.173, "c": 9.68, "beta": 93.24}, "sites": [["Gd", "4e", 0.2385, 0.1763, 0.2107], ["N", "4e", 0.006, 0.1132, 0.6698], ["N", "4e", 0.2908, 0.7265, 0.1941], ["N", "4e", 0.3853, 0.2139, 0.9687], ["O", "4e", 0.0458, 0.236, 0.5796], ["O", "4e", 0.0758, 0.0716, 0.7749], ["O", "4e", 0.0988, 0.5367, 0.8442], ["O", "4e", 0.2231, 0.6827, 0.6019], ["O", "4e", 0.2666, 0.2272, 0.9564], ["O", "4e", 0.3159, 0.5309, 0.1862], ["O", "4e", 0.3341, 0.6621, 0.793], ["O", "4e", 0.4311, 0.1544, 0.0824], ["O", "4e", 0.4435, 0.238, 0.3686]], "relaxed_in": "r²SCAN+rVV10", "before_relaxation": {"source": "a calculated one from the Materials Project", "space_group": "P2_1/c", "cell": {"a": 11.201, "b": 6.287, "c": 9.795, "beta": 93.33}, "sites": [["Gd", "4e", 0.237, 0.1755, 0.2072], ["N", "4e", 0.0064, 0.1149, 0.6694], ["N", "4e", 0.2911, 0.7263, 0.1969], ["N", "4e", 0.386, 0.2235, 0.967], ["O", "4e", 0.0442, 0.2387, 0.5788], ["O", "4e", 0.0775, 0.0724, 0.7725], ["O", "4e", 0.0971, 0.5394, 0.8427], ["O", "4e", 0.227, 0.6867, 0.6007], ["O", "4e", 0.2687, 0.2371, 0.9554], ["O", "4e", 0.3166, 0.532, 0.194], ["O", "4e", 0.3304, 0.6581, 0.7955], ["O", "4e", 0.4317, 0.1663, 0.0807], ["O", "4e", 0.4423, 0.2314, 0.3654]]}}, "values": {"formation_energy_eV_per_atom": -1.067, "energy_above_hull_meV_per_atom": 0, "cohesive_energy_eV_per_atom": 4.48, "band_gap_eV": 3.85, "gap_is_direct": true, "least_direct_gap_eV": 3.85, "density_g_per_cm3": 3.5, "volume_Å3_per_atom": 12.51, "magnetic_order": "antiferromagnetic", "kind_of_order_is_decided_in_this_method": false, "net_moment_μB_per_formula_unit": 0.0, "dimensions_of_bonding": 2, "is_polar": false, "nearest_neighbours_Å": {"N–O": 1.22, "Gd–O": 2.36}, "neighbours": {"Gd": "10 O at 2.36 to 2.66 Å", "N1, N2 and N3": "3 O at 1.22 to 1.30 Å", "O1, O2, O3, O4, O6, O7 and O8": "1 N at 1.24 to 1.26 Å and 1 Gd at 2.36 to 2.50 Å", "O5": "1 N at 1.30 Å and 2 Gd at 2.45 and 2.52 Å", "O9": "1 N at 1.22 Å and 1 Gd at 2.66 Å"}, "shortest_distances_of_other_pairs_Å": {"Gd–N": 2.84}, "lowest_mixture_of_other_formulas": [{"formula": "N2O4", "space_group": "Im-3", "share_of_atoms": 0.692, "formation_energy_eV_per_atom": -0.233, "structure_is_from": "the Materials Project"}, {"formula": "GdO2", "space_group": "C2/m", "share_of_atoms": 0.231, "formation_energy_eV_per_atom": -3.192, "structure_is_by_analogy": true}, {"formula": "O2", "space_group": "C2/m", "share_of_atoms": 0.077, "formation_energy_eV_per_atom": -0.068, "structure_is_from": "the Materials Project"}], "energy_above_that_mixture_meV_per_atom": -164}, "notes_on_the_results": {"notes": ["DFT reaches this structure both by itself and after a learned potential has taken the relaxation's first steps. No distortion of lower symmetry was looked for, except any that an order of spins or orbitals brings, so the crystal may be unstable against one.", "The lowest orders that were compared lie within 1 meV per magnetic atom of each other, so in this method the crystal would order only below about 10 K, if at all, unless other pairs of spins couple more strongly.", "Through its 10 O, Gd shares edges with 4 N, and corners with 2 Gd and 2 N. Through their 3 O, N1 and N2 each share an edge with 1 Gd, and a corner with 1 Gd. Through its 3 O, N3 shares edges with 2 Gd.", "The strongest bonds, judged by their lengths, form layers, and the shortest contact between those is O–O at 2.94 Å.", "The relaxed crystal is itself among the listed phases, one from the Materials Project, and the Materials Project or the COD lists a sample in its space group.", "The magnetic order is undecided, since the lowest states are too close to rank with confidence.", "The gap depends on the order: in r²SCAN+rVV10 and on the same k-points, another state, with a net moment of 3.5 μB per formula unit, has a gap that is 0.05 eV narrower.", "The band gap is direct, at Γ. The valence bands are as high at a point near k = (0.06, 0.03, 0.28), to within 0.01 eV. Here k is in the reciprocal axes of the conventional cell."]}, "run_times": {"relaxation_and_ground_state": ["The learned potential PET-OMat, first guess at the structure, which DFT may not use (52 atoms): 14 s on 4 vCPUs (AMD EPYC).", "r²SCAN+rVV10 single point, 17 runs (spin-polarised): from 13 s (52 atoms, 18 k-points, light settings) to 31 s (104 atoms, 8 k-points, light settings) on 16 vCPUs (AMD EPYC), summing to 6.1 min.", "r²SCAN+rVV10 relaxation, 5 runs (52 atoms, spin-polarised): from 33 s (8 k-points, 6 steps) to 1.8 min (60 k-points, 2 steps) on 16 vCPUs (AMD EPYC), summing to 5.2 min.", "r²SCAN+rVV10 single point with band energies, 2 runs (52 atoms, 60 k-points, spin-polarised): 66 s (bands at 22 k-points) and 1.9 min (bands at 94 k-points) on 16 vCPUs (AMD EPYC).", "Together these used 3.8 vCPU-hours."]}}